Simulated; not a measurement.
{"formula": "ScPd9Ag2", "space_group": "P4/mmm", "property": "electric field gradients and quadrupole couplings", "method": {"name": "r²SCAN", "program": "our DFT code", "known_error": "In our tests on 74 crystals, 83 quadrupole couplings of various elements lay typically 10% from the measured ones, and within 25% four times in five, though small ones can be far off."}, "notes": ["The gradients are for atoms at rest. Vzz is the tensor's principal value of largest size. A coupling is the size of eQVzz/h, for the isotope's tabulated quadrupole moment Q (Stone, IAEA, INDC(NDS)-0833, 2021). A site's number counts its element's sites in the structure's order."], "caution": "Some of these results are doubtful; see the notes after them.", "structure": {"cell": {"a": 3.962, "c": 11.872}, "sites": [["Sc", "1a", 0, 0, 0], ["Pd", "1c", 0.5, 0.5, 0], ["Pd", "2e", 0, 0.5, 0.5], ["Pd", "2h", 0.5, 0.5, 0.3323], ["Pd", "4i", 0, 0.5, 0.1655], ["Ag", "2g", 0, 0, 0.3345]], "relaxed_in": "r²SCAN", "starting_structure": "a calculated one from the Alexandria database"}, "values": {"sites": {"Sc": {"Vzz_1e21_V_per_m2": -0.28, "asymmetry": 0.0, "Vzz_axis": "along c", "isotope": "45Sc", "quadrupole_coupling_size_MHz": 1.49, "highest_NQR_line_MHz": 0.319}, "Pd1": {"Vzz_1e21_V_per_m2": -7.99, "asymmetry": 0.0, "isotope": "105Pd", "quadrupole_coupling_size_MHz": 128, "highest_NQR_line_MHz": 38.3}, "Pd2": {"Vzz_1e21_V_per_m2": 1.84, "asymmetry": 0.32, "isotope": "105Pd", "quadrupole_coupling_size_MHz": 29.3, "highest_NQR_line_MHz": 8.62}, "Pd3": {"Vzz_1e21_V_per_m2": 1.8, "asymmetry": 0.0, "isotope": "105Pd", "quadrupole_coupling_size_MHz": 28.7, "highest_NQR_line_MHz": 8.6}, "Pd4": {"Vzz_1e21_V_per_m2": -3.86, "asymmetry": 0.18, "isotope": "105Pd", "quadrupole_coupling_size_MHz": 61.7, "highest_NQR_line_MHz": 18.4}, "Ag": {"Vzz_1e21_V_per_m2": 0.49, "asymmetry": 0.0}}}, "ground_state": {"method": "r²SCAN", "program": "our DFT code", "energy_above_hull_meV_per_atom": 21, "magnetic_order": "none"}, "notes_on_the_results": {"notes": ["At Sc, a coarser mesh of k-points changes the gradient by 8%.", "The gradient at Pd1, Pd2, Pd3 and Pd4 is what is left of large parts that cancel. In our repeats of gradients over 0.3 × 10²¹ V/m² that passed our other checks, our DFT code's and VASP's sizes differed by over a quarter at 3 of 36 sites of Pd and 12 of 55 of Pt.", "At Pd1, Pd2, Pd3, Pd4 and Ag, a coarser mesh of k-points may change the gradient by up to a quarter, or by 0.04 × 10²¹ V/m² where it is small."]}, "run_times": {"this_property": ["Our DFT code, r²SCAN single point with electric field gradients (12 atoms, 1,014 k-points): 20 s on 16 vCPUs (Intel Xeon).", "Our DFT code, r²SCAN single point with electric field gradients (12 atoms, 486 k-points): 34 s on 4 vCPUs (Intel Xeon).", "Together these used 7.6 vCPU-minutes."]}}